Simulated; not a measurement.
{"formula": "Ba2AgAuZn", "space_group": "P2_1/m", "property": "electric field gradients and quadrupole couplings", "method": {"name": "r²SCAN", "program": "dft", "known_error": "These runs use's own PAW data, which differ from the ground state's."}, "notes": ["The gradients are for atoms at rest. Vzz is the tensor's principal value of largest size. A coupling is the size of eQVzz/h, for the isotope's tabulated quadrupole moment Q (Stone, IAEA, INDC(NDS)-0833, 2021). A site's number counts its element's sites in the structure's order.", "Spin–orbit coupling is left out, which can move the gradients at and beside Au. In our tests it moved some heavy elements' by next to nothing, and Bi's in Bi₂Se₃ by over half."], "caution": "Some of these results are doubtful; see the notes after them.", "values": {"sites": {"Ba1": {"Vzz_1e21_V_per_m2": 6.72, "asymmetry": 0.94, "isotope": "137Ba", "quadrupole_coupling_size_MHz": 38.3, "highest_NQR_line_MHz": 21.8}, "Ba2": {"Vzz_1e21_V_per_m2": 4.76, "asymmetry": 0.04, "isotope": "137Ba", "quadrupole_coupling_size_MHz": 27.1, "highest_NQR_line_MHz": 13.6}, "Ag": {"Vzz_1e21_V_per_m2": 6.93, "asymmetry": 0.29}, "Au": {"Vzz_1e21_V_per_m2": 24.7, "asymmetry": 0.56, "Vzz_axis": "at 88° to its shortest bond (to Zn)", "isotope": "197Au", "quadrupole_coupling_size_MHz": 326, "highest_NQR_line_MHz": 172}, "Zn": {"Vzz_1e21_V_per_m2": 2.02, "asymmetry": 0.0, "isotope": "67Zn", "quadrupole_coupling_size_MHz": 5.97, "highest_NQR_line_MHz": 1.79}}}, "structure": {"cell": {"a": 8.258, "b": 4.792, "c": 8.716, "beta": 112.7}, "sites": [["Ba", "2e", 0.0741, 0.25, 0.2141], ["Ba", "2e", 0.6274, 0.25, 0.3228], ["Ag", "2e", 0.6498, 0.25, 0.9228], ["Au", "2e", 0.0724, 0.25, 0.6068], ["Zn", "2e", 0.2962, 0.25, 0.9292]], "relaxed_in": "r²SCAN", "starting_structure": "a calculated one from the Alexandria database"}, "ground_state": {"method": "r²SCAN", "program": "dft", "energy_above_hull_meV_per_atom": 42, "magnetic_order": "none"}, "notes_on_the_results": {"notes": ["By Löwdin's projections in the DFT code, Au's d orbitals hold 9.72 electrons, and dxy + dx²−y² − (dxz + dyz)/2 − dz² is 0.00, with z along the axis of Vzz. These counts move charge from anions to cations, so they compare only between sites with like neighbours, and to about 0.03 electron. A positive imbalance makes Vzz more positive, but uneven p orbitals, which aren't counted, often outweigh it.", "The gradient at Au is less sure than the known error says. Those of linear gold(I) were 11 to 38% too small, and those of square-planar gold(III) up to 1.9 mm/s off, most of all where the measured one is near zero.", "At Ba1, Ba2, Ag and Zn, a coarser mesh of k-points may change the gradient by up to a quarter, or by 0.04 × 10²¹ V/m² where it is small.", "Where the asymmetry is near 1, Vzz's sign and axis say little."]}, "run_times": {"this_property": ["r²SCAN single point with electric field gradients (10 atoms, 1,260 k-points): 4.5 min on 16 vCPUs (Intel Xeon).", "r²SCAN single point with electric field gradients on a coarser k-mesh as a check (10 atoms, 588 k-points): 2.6 min on 4 vCPUs (Intel Xeon).", "r²SCAN single point (10 atoms, 288 k-points): 22 s on 16 vCPUs (AMD EPYC).", "Together these used 88 vCPU-minutes."]}}